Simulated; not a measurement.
{"formula": "C12H12Cl4N2Pt", "space_group": "P-1", "property": "orbital make-up of the electronic states", "method": {"name": "r²SCAN+rVV10, with Löwdin's projections of the states", "program": "our DFT code", "known_error": "In our tests on 61 crystals, our DFT code and VASP agreed within 0.05 eV on a centre and 1 point on a share nine times in ten, but another choice of orbitals often changes a share by 10 to 60% of itself, and typically moves a centre by 0.1 eV, or by 0.3 for an early metal's d and 0.7 for a metal's p."}, "notes": ["Our DFT code projects the states on free atoms' orbitals, made orthogonal by Löwdin's method, and our own script averages over energy, so counts and shares are approximate.", "A shell's centre is the mean energy of the middle 80% of its filled states, over all its element's atoms, and its marks are the means around their 10% and 90% points. Its count includes its share of the bonds, so a formally empty shell has one too.", "Energies are from the valence-band top, and states are counted down to −12 eV. A shell may have gaps between its marks, so its centre is a mean and needn't be a level. Weight in a distant band can pull a mark far out, and the centre too.", "The shares of the highest filled and the lowest empty state are means over any states that are degenerate with them. Those within 0.3 eV can differ, since a flatter band nearby can outweigh that state.", "The rest of the states lies in shells that aren't named, such as most elements' outer s, or in no orbital, as between the atoms. Most metals' empty p shells aren't projected on, so their neighbours' counts and shares take in part of that weight.", "These states are calculated without spin–orbit coupling, which would split Pt 5d.", "The remaining notes are on the crystal's structure and ground state.", "With spin–orbit coupling a gap in r²SCAN+rVV10 is usually too narrow, so it needn't be nearer the real one than the gap without."], "caution": "Some of these results are doubtful; see the notes after them.", "values": {"filled_shells": {"N 2p": {"electrons_per_atom": 3.0, "centre_eV": -7.24, "lower_mark_eV": -10.4, "upper_mark_eV": -3.4}, "H 1s": {"electrons_per_atom": 0.6, "centre_eV": -7.0, "lower_mark_eV": -10.3, "upper_mark_eV": -4.5}, "Pt 5d": {"electrons_per_atom": 8.6, "centre_eV": -1.44, "lower_mark_eV": -4.6, "upper_mark_eV": 0.0}, "C 2p": {"electrons_per_atom": 2.6, "centre_eV": -5.82, "lower_mark_eV": -9.5, "upper_mark_eV": -2.3}, "Cl 3p": {"electrons_per_atom": 5.5, "centre_eV": -2.6, "lower_mark_eV": -4.7, "upper_mark_eV": -0.8}}, "shares_within_0.3_eV_of_the_valence_band_top_percent": {"Pt 5d": 62, "Cl 3p": 36, "C 2p": 1, "the rest": 1}, "shares_within_0.3_eV_of_the_conduction_band_bottom_percent": {"C 2p": 79, "N 2p": 17, "Cl 3p": 1, "Pt 5d": 1, "the rest": 3}, "shares_of_the_highest_filled_state_percent": {"Pt 5d": 61, "Cl 3p": 37, "C 2p": 1, "the rest": 1}, "shares_of_the_lowest_empty_state_percent": {"C 2p": 80, "N 2p": 14, "Pt 5d": 2, "Cl 3p": 1, "the rest": 3}}, "structure": {"cell": {"a": 6.77, "b": 7.532, "c": 7.793, "alpha": 97.24, "beta": 110.62, "gamma": 104.28}, "sites": [["N", "2i", 0.2638, 0.7645, 0.7551], ["H", "2i", 0.0839, 0.5786, 0.1656], ["H", "2i", 0.2077, 0.2454, 0.5811], ["H", "2i", 0.1996, 0.9134, 0.5476], ["H", "2i", 0.3202, 0.6054, 0.953], ["H", "2i", 0.4314, 0.8352, 0.8041], ["H", "2i", 0.4531, 0.6419, 0.377], ["Pt", "1a", 0, 0, 0], ["C", "2i", 0.0293, 0.4654, 0.2277], ["C", "2i", 0.1004, 0.2812, 0.4598], ["C", "2i", 0.1242, 0.8091, 0.6087], ["C", "2i", 0.1827, 0.421, 0.377], ["C", "2i", 0.1934, 0.6317, 0.8381], ["C", "2i", 0.4167, 0.5225, 0.4385], ["Cl", "2i", 0.2535, 0.2172, 0.9344], ["Cl", "2i", 0.2913, 0.9617, 0.2443]], "relaxed_in": "r²SCAN+rVV10", "starting_structure": "a measured one from the Crystallography Open Database"}, "ground_state": {"method": "r²SCAN+rVV10", "program": "our DFT code", "energy_above_hull_meV_per_atom": 188, "magnetic_order": "none"}, "notes_on_the_results": {"notes": ["What a shell has below the lowest energy that is counted, as in the 2s bands of N, O and F, is left out, so its count can be short. That limit may run through a band here, so the marks and centres of N 2p and H 1s may depend on it.", "The remaining notes are on the crystal's structure and ground state.", "In our tests on crystals of molecules, so narrow a gap in r²SCAN+rVV10 was typically 25 to 40% narrower than HSE06's."]}, "run_times": {"this_property": ["Our DFT code, r²SCAN+rVV10 single point with density of states (31 atoms, 4×4×4 k-mesh, 576-point k-mesh for the density of states): 52 s on 16 vCPUs (AMD EPYC)."]}}